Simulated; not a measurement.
{"formula": "TlSO3Cl", "space_group": "R-3m", "property": "refractive index and optical absorption", "method": {"name": "r²SCAN by independent particles, moved to HSE06's gap, without excitons, local fields, phonons or spin–orbit coupling", "program": "dft", "known_error": "In our tests on 54 crystals with direct gaps over 1.2 eV, it missed the refractive index measured below the gap by 3% on average, while Abbe numbers were about a quarter too high, and absorption near the edge was often only half the measured."}, "notes": ["Local fields, which are strong in a molecule or a molecular ion, would lower the index most along its bonds, and can halve the birefringence. If p, d or f levels of Tl form a band edge, spin–orbit coupling mixes them, which can brighten a weak or forbidden transition, though not one that parity forbids, and can shrink the spread between polarisations.", "In our tests on five halides of Tl or Pb, HSE06's gap with the coupling was 0.4 to 1.0 eV narrower than the measured one.", "Coordinates of k are in the reciprocal axes of the conventional cell.", "The remaining notes are on the crystal's structure and ground state.", "The gap in r²SCAN is typically 20 to 30% too narrow, by our tests.", "With spin–orbit coupling a gap in r²SCAN is usually too narrow, so it needn't be nearer the real one than the gap without."], "caution": "Some of these results are doubtful; see the notes after them.", "structure": {"cell": {"a": 5.913, "c": 22.329}, "sites": [["Tl", "3a", 0, 0, 0], ["Tl", "3b", 0, 0, 0.5], ["S", "6c", 0, 0, 0.2471], ["Cl", "6c", 0, 0, 0.3446], ["O", "18h", 0.138, 0.862, 0.7665]], "relaxed_in": "r²SCAN", "starting_structure": "a calculated one, made by putting other elements into a structure from the Materials Project or the Crystallography Open Database and relaxing it with the learned potential PET-OMat"}, "values": {"refractive_index_at_long_wavelengths": 1.84, "electronic_permittivity": 3.37, "refractive_index_at_589_nm": 1.87, "refractive_index_at_589_nm_by_polarisation": {"across c": 1.83, "along c": 1.96}, "birefringence_at_long_wavelengths": 0.112, "birefringence_at_589_nm": 0.13, "abbe_number": 33, "onset_of_direct_absorption_at_1_per_μm_eV": 5.09, "onset_above_band_gap_eV": 0.09, "onset_of_direct_absorption_at_10_per_μm_eV": 5.75, "direct_absorption_at_589_nm_per_μm": 0, "efficiency_of_an_ideal_solar_cell_0.5_μm_thick_by_direct_absorption_percent": 0.0}, "ground_state": {"method": "r²SCAN", "program": "dft", "energy_above_hull_meV_per_atom": 0, "magnetic_order": "none"}, "notes_on_the_results": {"notes": ["Every transition is moved up by 0.73 eV, which makes the least direct gap 5.07 eV, as in HSE06. The band gap in HSE06 is 5.00 eV, and without phonons nothing is absorbed between the two.", "The transition across r²SCAN's least direct gap, at the zone-boundary point k = (0, 0.5, 1), is weak: its Kane energy 2|p|²/m is 0.20 eV, as a mean over polarisations (0.29 across c and 0.01 along c). The first transition at that point whose mean Kane energy is 1 eV or more lies 0.97 eV higher.", "Some polarisation reaches 1 per μm at 5.07 eV, and at 5.55 eV all of them do, a spread of 0.48 eV. By axis, it is first reached at 5.07 eV across c and 5.55 eV along c.", "Up to 12 eV, the mean ε₂, smoothed by 0.1 eV, has 5 peaks, of which the lowest in energy and the most prominent are 3.9 at 6.2 eV, 4.7 at 7.5 eV, 6.7 at 8.4 eV and 3.7 at 11.2 eV.", "Spin–orbit coupling, which is left out, narrows the least direct gap by 0.13 eV, and may move the onsets by as much.", "The onsets share the error of HSE06's gap. In our tests on crystals other than halides to which it gave 4 to 6 eV, HSE06 missed 14 measured band gaps by 0.4 eV on average, nearly always too narrow, and 28 edges of absorption by as much, either way.", "The remaining notes are on the crystal's structure and ground state.", "The crystal's relaxation began in space group R32 with 12 atoms in the primitive cell, and ended within 0.03 Å of the higher symmetry of space group R-3m."]}, "run_times": {"this_property": ["HSE06 single point with band energies (12 atoms, 25 k-points, bands at 7 k-points): 39 s on 16 vCPUs (Intel Xeon).", "r²SCAN single point with independent-particle optics (12 atoms, 108 k-points, 89 bands, k·p interpolation between the k-points): 62 s on 4 vCPUs (Intel Xeon).", "r²SCAN single point with independent-particle optics (12 atoms, 108 k-points, 1 k-point for the optics, 25 empty bands): 23 s on 4 vCPUs (Intel Xeon).", "Together these used 16 vCPU-minutes."]}}